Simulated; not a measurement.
{"formula": "Ga2Al4O9", "space_group": "P-3c1", "property": "lattice thermal conductivity", "of": {"temperature_K": 300}, "method": {"name": "the phonons' Boltzmann equation with three-phonon, four-phonon and isotope scattering, and wave-like tunnelling between branches, on forces from r²SCAN", "program": "The DFT code, phono3py 4.13 and FourPhonon 1.3, with our own scripts for the force constants", "known_error": "In our test of r²SCAN near 300 K on 44 crystals that are bonded in three dimensions, it lay typically 13% above single crystals' measured values and 50% above polycrystals', and one in ten was off by a factor of 2."}, "notes": ["Ga and Al are ordered here on sites with like surroundings, over which a real sample may mix them at random. The conductivity is the ordered model's. Scattering by disorder is left out, so the disordered alloy's may be several times lower, above all where it mixes unlike masses.", "The conductivity is a mean over directions, for the perfect lattice as it is at 0 K, whether or not that survives to this temperature.", "The force constants were fitted to the forces in 48 randomly displaced supercells, with Born charges found by perturbation theory with r²SCAN.", "The strongest bonds set the cubic forces' share, which says little of a loosely held atom.", "The carriers' medians are weighted by the heat that each mode carries, and that of the free path needn't be the product of the other two. These medians follow whichever modes still carry the heat, so more scattering can raise them.", "Branches are counted from the lowest at each wavevector.", "The phonons' mesh has 147 wavevectors, and a listed mode's share of the heat is that of all its equivalent wavevectors together. The modes nearest Γ also stand for the longer waves that the mesh misses, so their shares, and those of the lowest frequencies, depend on the mesh.", "Tunnelling between branches is in the conductivity, and is left out of the shares of the heat and of the medians.", "The grains' walls are taken to scatter every phonon. The values by axis within one grain have the bulk crystal's tunnelling.", "An element's sites are numbered in the order in which the structure lists them.", "Wavevectors q are in the reciprocal axes of the conventional cell.", "The remaining notes are on the crystal's structure and ground state.", "The gap in r²SCAN is typically 20 to 30% too narrow, by our tests."], "structure": {"cell": {"a": 4.835, "c": 13.152}, "sites": [["Ga", "4c", 0, 0, 0.1448], ["Al", "4d", "1/3", "2/3", 0.018], ["Al", "4d", "1/3", "2/3", 0.3142], ["O", "6f", 0.3159, 0, 0.25], ["O", "12g", 0.0275, 0.3713, 0.918]], "relaxed_in": "r²SCAN", "starting_structure": "a calculated one from the Alexandria database"}, "values": {"conductivity_W_per_m_K": 16, "conductivity_by_axis_W_per_m_K": {"a": 15, "b": 15, "c": 18}, "isotopically_pure_conductivity_W_per_m_K": 16, "conductivity_in_100_nm_grains_W_per_m_K": 8.4, "conductivity_by_axis_within_one_100_nm_grain_W_per_m_K": {"a": 8.3, "b": 8.3, "c": 8.6}, "frequency_below_which_heat_is_carried_in_100_nm_grains_cm-1": {"50%": 122, "90%": 334}, "percent_of_heat_by_the_lowest_three_branches_in_100_nm_grains": 52, "lattice_thermal_diffusivity_mm2_per_s": 5.0, "isochoric_heat_capacity_MJ_per_m3_K": 3.13, "heat_carriers": {"median_free_path_nm": 82, "median_speed_km_per_s": 5.1, "median_lifetime_ps": 16, "percent_of_heat_capacity_that_carries_half_the_heat": 0.47}, "frequency_below_which_heat_is_carried_cm-1": {"50%": 107, "90%": 196}, "percent_of_heat_by_frequency_cm-1": {"0 to 100": 43, "100 to 150": 38, "150 to 200": 9, "200 to 250": 2, "250 to 300": 1, "300 to 350": 2, "over 350": 5}, "percent_of_heat_by_branch": {"1": 15, "2": 27, "3": 26, "4": 7, "5": 8, "6": 2, "7 to 90": 14}, "modes_that_carry_the_most_heat": [{"branch": 3, "at": "q = (1/7, 0, 0)", "equivalent_wavevectors": 6, "frequency_cm-1": 109, "speed_km_per_s": 9.2, "lifetime_ps": 17, "percent_of_heat": 11.9}, {"branch": 3, "at": "q = (0, 0, 1/3)", "equivalent_wavevectors": 2, "frequency_cm-1": 81, "speed_km_per_s": 9.2, "lifetime_ps": 52, "percent_of_heat": 9.8}, {"branch": 2, "at": "q = (0, 1/7, 1/3)", "equivalent_wavevectors": 6, "frequency_cm-1": 80, "speed_km_per_s": 5.2, "lifetime_ps": 40, "percent_of_heat": 7.3}, {"branch": 2, "at": "q = (1/7, 0, 0)", "equivalent_wavevectors": 6, "frequency_cm-1": 62, "speed_km_per_s": 5.4, "lifetime_ps": 27, "percent_of_heat": 6.7}, {"branch": 2, "at": "q = (1/7, 0, 1/3)", "equivalent_wavevectors": 6, "frequency_cm-1": 78, "speed_km_per_s": 5.4, "lifetime_ps": 26, "percent_of_heat": 5.1}, {"branch": 5, "at": "q = (1/7, 0, 1/3)", "equivalent_wavevectors": 6, "frequency_cm-1": 131, "speed_km_per_s": 8.4, "lifetime_ps": 9.4, "percent_of_heat": 4.5}, {"branch": 1, "at": "q = (0, 1/7, 1/3)", "equivalent_wavevectors": 6, "frequency_cm-1": 80, "speed_km_per_s": 5.5, "lifetime_ps": 22, "percent_of_heat": 4.4}, {"branch": 1, "at": "q = (1/7, 0, 0)", "equivalent_wavevectors": 6, "frequency_cm-1": 56, "speed_km_per_s": 4.8, "lifetime_ps": 16, "percent_of_heat": 3.2}], "heat_capacity_weighted_anharmonic_linewidth_percent_of_frequency": 1.1, "cubic_forces_at_classical_thermal_displacements_percent_of_harmonic": 11, "four_phonon_percent_of_heat_carrying_phonons_scattering": 3, "tunnelling_percent_of_conductivity": 5}, "ground_state": {"method": "r²SCAN", "program": "dft", "energy_above_hull_meV_per_atom": 14, "magnetic_order": "none"}, "notes_on_the_results": {"notes": ["The conductivity would be 3% higher without four-phonon scattering, and unchanged in the relaxation-time approximation.", "Our own correction for the longest sound waves, which phono3py's mesh samples poorly, gives 22% of the conductivity.", "Tunnelling isn't calculated again for the mean values without four-phonon scattering, with one isotope of each element and in grains, but is held at 0.81 W/(m K).", "By the fitted force constants, the lowest optical mode at Γ is 119 cm⁻¹, moving the atoms mostly perpendicular to c, with 44% of its kinetic energy on Ga, 31% on O (31% on O2) and 25% on Al (23% on Al1); and the lowest mode of the waves that double the cell, at A, is 63 cm⁻¹, moving the atoms mostly perpendicular to c, with 38% of its kinetic energy on Ga, 35% on O (24% on O2 and 11% on O1) and 27% on Al (14% on Al1 and 13% on Al2).", "A separate calculation of its harmonic spectrum, by frozen waves, found no imaginary mode at its own wavevectors."]}, "run_times": {"this_property": ["Drawing of randomly displaced supercells: 3 s on 4 vCPUs (Intel Xeon).", "r²SCAN single point, 44 runs: from 9 s (90 atoms, 4 k-points) to 31 s (150 atoms, 8 k-points) on 16 vCPUs (AMD EPYC), summing to 11 min.", "r²SCAN single point, 8 runs (90 atoms, 3 k-points): 13 to 44 s each on 4 vCPUs, summing to 2.4 min.", "r²SCAN DFPT permittivity and Born charges with their ground state (30 atoms, 50 k-points, further k-points of its own for the field's response): 11 s on 16 vCPUs (AMD EPYC).", "phono3py and FourPhonon, phonon Boltzmann transport with three-phonon scattering and randomly sampled four-phonon processes, after a fit of force constants to given forces (30 atoms, 147 three-phonon q-points): 3.5 min on 16 vCPUs (Intel Xeon).", "Together these used 4.0 vCPU-hours."]}}